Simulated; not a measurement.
{"material": "amorphous Si₃N₄", "defect": "interstitial N", "method": "These results are calculated by density functional theory, in the hybrid HSE06 unless a key names another functional. The film is modelled by 6 periodic cells, with no surface, which were chosen from 32 for a low energy, a wide gap and few dangling bonds. First learned NEP potentials quenched them from the melt at about 20 K/ps and a chosen density, with springs against gas molecules, and the learned PET-MAD-S 1.6 annealed those. r²SCAN then aged each by keeping whichever of over 100 local disturbances lowered it, and r²SCAN+rVV10 relaxed it to zero stress. Plain r²SCAN then relaxed its atoms once more. Each site is a random hollow of a cell. The film only relaxes about the defect, and isn't melted or annealed with it. The search can move the defect by a bond or more, and to another place at each charge. Our plane-wave PAW DFT code relaxed each charge at fixed volume and spin, first in r²SCAN (500 eV) from distorted starts and from the neighbouring charges' structures, and then in HSE06 (450 eV) from the best of those, at Γ. Spin–orbit coupling and zero-point motion are left out. Charged cells have Kumagai and Oba's correction, and vertical levels that of Gake et al., both in our own code, with the film's dielectric constants from perturbation theory in r²SCAN, at Γ in one to three of its cells.", "known_error": "In our tests, mostly on vacancies, H and main-group guests in oxides and nitrides, a site's thermodynamic level in HSE06 moved by 0.05 eV in VASP at the same structures (root mean square), by 0.2 in a cell four times as large, and by 0.2 with 60% more starts, which moved a mean of six sites by 0.1. Most hardly moved, and a few by 1 eV or more. Those starts moved HSE06's vertical levels by 0.4 eV, and formation energies in both HSE06 and r²SCAN by 0.2, apart from two sites in Si₃N₄. Where we compared them, HSE06's gaps of such cells lay from about 1.5 eV under measured ones (SiO₂ and AlN) to about 1 over (Nb₂O₅), so whether a level near an edge is in a real film's gap isn't settled.", "check_against_measurements": "We found no measured level of an identified defect in an amorphous nitride. In HSE06, eleven vertical levels in amorphous oxides were 0.9 eV from measured absorption, photoemission and detrapping energies (root mean square), which misses our bar of 0.6, though an absorption also has the attraction that these leave out. The error in a change was 1.2 eV, against 2.1 for predicting none. HSE06's thermodynamic levels in two silicate glasses failed against redox potentials in melts: under 80% of pairs were in order, and changes were worse than predicting none. A melt compensates each charge and these cells don't, and the errors follow the defect's charge, by about 1 eV for each unit.", "definitions": "A level is the Fermi level at which two relaxed charges are equal in energy, whatever barrier lies between them. A vertical level keeps the atoms of its first charge, and has no attraction between electron and hole. Each method's edges are its own highest filled and lowest empty levels of the same cell with nothing added. They can be tail states, and they and the film's own traps can lie on the miscoordinated atoms that a fast quench leaves. U is the level at which a charge gains an electron less that at which it loses one. It is given only at sites where every carrier is on or beside the defect, so its mean needn't be the difference of the mean levels. A carrier counts as spread if under about half of it lies in a sphere of 15 atoms' volume. So small a cell can't hold a shallow, hydrogen-like state. A state with no unpaired electron is spin-restricted. Each method has its own state of each charge, which is the lowest that it found, except that one with a spread carrier has to be 0.7 eV lower to count, and one with a carrier trapped elsewhere 0.5 eV. Charges that weren't tried can be lower, as the film itself can trap further carriers. A bond is any contact within 0.45 Å of the covalent radii's sum that no third atom bridges at over 80°. Formation energies have the Fermi level at the method's own valence edge, and exchange atoms with N₂ molecules. They leave out what the glass itself gained, where undoing the defect shows a gain.", "charges_tried": ["+1", "0", "−1", "−2", "−3"], "sites": 6, "levels": [{"charges": "+1/0", "above_valence_edge_in_hse06_ev": {"mean": 0.86, "standard_deviation": 0.42, "sites": 6}, "below_conduction_edge_in_hse06_ev": {"mean": 3.35, "standard_deviation": 0.52, "sites": 6}, "above_valence_edge_by_site_in_hse06_ev": [0.24, 1.12, 1.41, 0.5, 0.9, 1.0], "above_valence_edge_where_all_carriers_are_on_or_beside_the_defect_in_hse06_ev": {"mean": 0.93, "standard_deviation": 0.43, "sites": 5}, "above_valence_edge_in_r2scan_ev": {"mean": 0.12, "standard_deviation": 0.54, "sites": 6}, "notes_on_hse06": ["At 1 of the 6 sites a carrier lies mainly on the film's atoms beyond the defect's first neighbours at charge +1, in a trap that the film has anyway or that the defect made, or the defect has moved."]}, {"charges": "0/−1", "above_valence_edge_in_hse06_ev": {"mean": 1.25, "standard_deviation": 0.7, "sites": 6}, "below_conduction_edge_in_hse06_ev": {"mean": 2.96, "standard_deviation": 0.71, "sites": 6}, "above_valence_edge_by_site_in_hse06_ev": [0.58, 2.32, 1.4, 0.41, 1.18, 1.63], "above_valence_edge_in_r2scan_ev": {"mean": 0.78, "standard_deviation": 0.61, "sites": 6}}, {"charges": "−1/−2", "above_valence_edge_in_hse06_ev": {"mean": 2.85, "standard_deviation": 0.94, "sites": 6}, "below_conduction_edge_in_hse06_ev": {"mean": 1.36, "standard_deviation": 0.88, "sites": 6}, "above_valence_edge_by_site_in_hse06_ev": [3.78, 3.7, 1.98, 2.25, 1.79, 3.6], "above_valence_edge_where_all_carriers_are_on_or_beside_the_defect_in_hse06_ev": {"mean": 2.86, "standard_deviation": 0.99, "sites": 4}, "above_valence_edge_in_r2scan_ev": {"mean": 1.95, "standard_deviation": 0.97, "sites": 6}, "notes_on_hse06": ["At 2 of the 6 sites a carrier lies mainly on the film's atoms beyond the defect's first neighbours at charge −2, in a trap that the film has anyway or that the defect made, or the defect has moved."]}, {"charges": "−2/−3", "above_valence_edge_in_hse06_ev": {"mean": 2.27, "standard_deviation": 1.02, "sites": 6}, "below_conduction_edge_in_hse06_ev": {"mean": 1.94, "standard_deviation": 0.88, "sites": 6}, "above_valence_edge_by_site_in_hse06_ev": [2.82, 4.07, 1.68, 1.27, 1.72, 2.06], "above_valence_edge_where_all_carriers_are_on_or_beside_the_defect_in_hse06_ev": {"mean": 1.97, "standard_deviation": 0.66, "sites": 4}, "above_valence_edge_in_r2scan_ev": {"mean": 1.77, "standard_deviation": 0.97, "sites": 6}, "notes_on_hse06": ["At 1 of the 6 sites a carrier lies mainly on the film's atoms beyond the defect's first neighbours at charge −2 and −3, in a trap that the film has anyway or that the defect made, or the defect has moved.", "At 1 of the 6 sites a carrier lies mainly on the film's atoms beyond the defect's first neighbours at charge −2, in a trap that the film has anyway or that the defect made, or the defect has moved."]}, {"charges": "+1/−1", "above_valence_edge_in_hse06_ev": {"mean": 1.06, "standard_deviation": 0.53, "sites": 6}, "below_conduction_edge_in_hse06_ev": {"mean": 3.15, "standard_deviation": 0.57, "sites": 6}, "above_valence_edge_by_site_in_hse06_ev": [0.41, 1.72, 1.4, 0.45, 1.04, 1.31], "above_valence_edge_where_all_carriers_are_on_or_beside_the_defect_in_hse06_ev": {"mean": 1.18, "standard_deviation": 0.49, "sites": 5}, "above_valence_edge_in_r2scan_ev": {"mean": 0.45, "standard_deviation": 0.55, "sites": 6}, "notes_on_hse06": ["At 1 of the 6 sites a carrier lies mainly on the film's atoms beyond the defect's first neighbours at charge +1, in a trap that the film has anyway or that the defect made, or the defect has moved."]}, {"charges": "−1/−3", "above_valence_edge_in_hse06_ev": {"mean": 2.56, "standard_deviation": 0.92, "sites": 6}, "below_conduction_edge_in_hse06_ev": {"mean": 1.65, "standard_deviation": 0.8, "sites": 6}, "above_valence_edge_by_site_in_hse06_ev": [3.3, 3.88, 1.83, 1.76, 1.75, 2.83], "above_valence_edge_where_all_carriers_are_on_or_beside_the_defect_in_hse06_ev": {"mean": 2.29, "standard_deviation": 0.72, "sites": 5}, "above_valence_edge_in_r2scan_ev": {"mean": 1.86, "standard_deviation": 0.93, "sites": 6}, "notes_on_hse06": ["At 1 of the 6 sites a carrier lies mainly on the film's atoms beyond the defect's first neighbours at charge −3, in a trap that the film has anyway or that the defect made, or the defect has moved."]}], "vertical_levels": [{"from_charge": "+1", "to_charge": "0", "above_valence_edge_in_hse06_ev": {"mean": 2.62, "standard_deviation": 0.72, "sites": 4}, "below_conduction_edge_in_hse06_ev": {"mean": 1.68, "standard_deviation": 0.79, "sites": 4}, "above_valence_edge_by_site_in_hse06_ev": [2.34, 2.3, 3.68, null, 2.15, null], "notes_on_hse06": ["At 2 of the 6 sites there is no value, as a carrier lay away from the defect, the orbital nearest the gap wasn't the defect's, the changed state wasn't found on it, or a calculation failed. The mean leaves such sites out."]}, {"from_charge": "0", "to_charge": "+1", "above_valence_edge_in_hse06_ev": {"mean": -0.06, "standard_deviation": 0.18, "sites": 3}, "below_conduction_edge_in_hse06_ev": {"mean": 4.25, "standard_deviation": 0.1, "sites": 3}, "above_valence_edge_by_site_in_hse06_ev": [null, 0.12, -0.06, null, null, -0.24], "notes_on_hse06": ["At 3 of the 6 sites there is no value, as a carrier lay away from the defect, the orbital nearest the gap wasn't the defect's, the changed state wasn't found on it, or a calculation failed. The mean leaves such sites out.", "At 2 of the 6 sites it lies within the valence band."]}, {"from_charge": "0", "to_charge": "−1", "above_valence_edge_in_hse06_ev": {"mean": 2.84, "standard_deviation": 1.07, "sites": 6}, "below_conduction_edge_in_hse06_ev": {"mean": 1.37, "standard_deviation": 1.15, "sites": 6}, "above_valence_edge_by_site_in_hse06_ev": [1.66, 3.47, 3.54, 1.3, 3.26, 3.78]}, {"from_charge": "−1", "to_charge": "0", "above_valence_edge_in_hse06_ev": {"mean": 1.21, "sites": 1}, "below_conduction_edge_in_hse06_ev": {"mean": 3.27, "sites": 1}, "above_valence_edge_by_site_in_hse06_ev": [null, 1.21, null, null, null, null], "notes_on_hse06": ["At 5 of the 6 sites there is no value, as a carrier lay away from the defect, the orbital nearest the gap wasn't the defect's, the changed state wasn't found on it, or a calculation failed. The mean leaves such sites out."]}, {"from_charge": "−2", "to_charge": "−1", "above_valence_edge_in_hse06_ev": {"mean": 0.56, "sites": 1}, "below_conduction_edge_in_hse06_ev": {"mean": 3.87, "sites": 1}, "above_valence_edge_by_site_in_hse06_ev": [0.56, null, null, null, null, null], "notes_on_hse06": ["At 5 of the 6 sites there is no value, as a carrier lay away from the defect, the orbital nearest the gap wasn't the defect's, the changed state wasn't found on it, or a calculation failed. The mean leaves such sites out."]}, {"from_charge": "−2", "to_charge": "−3", "above_valence_edge_in_hse06_ev": {"mean": 3.23, "standard_deviation": 0.85, "sites": 4}, "below_conduction_edge_in_hse06_ev": {"mean": 0.92, "standard_deviation": 0.76, "sites": 4}, "above_valence_edge_by_site_in_hse06_ev": [4.31, null, null, 2.3, 2.9, 3.39], "notes_on_hse06": ["At 2 of the 6 sites there is no value, as a carrier lay away from the defect, the orbital nearest the gap wasn't the defect's, the changed state wasn't found on it, or a calculation failed. The mean leaves such sites out."]}, {"from_charge": "−3", "to_charge": "−2", "above_valence_edge_in_hse06_ev": {"mean": 1.18, "standard_deviation": 0.58, "sites": 2}, "below_conduction_edge_in_hse06_ev": {"mean": 2.99, "standard_deviation": 0.21, "sites": 2}, "above_valence_edge_by_site_in_hse06_ev": [1.59, null, null, null, null, 0.77], "notes_on_hse06": ["At 4 of the 6 sites there is no value, as a carrier lay away from the defect, the orbital nearest the gap wasn't the defect's, the changed state wasn't found on it, or a calculation failed. The mean leaves such sites out."]}], "u_by_charge_in_hse06_ev": {"0": {"mean": 0.49, "standard_deviation": 0.46, "sites": 5}, "−1": {"mean": 1.91, "standard_deviation": 1.06, "sites": 4}, "−2": {"mean": -0.89, "standard_deviation": 0.61, "sites": 4}}, "states_in_hse06": [{"charge": "+1", "sites_by_where_its_carriers_lie": {"on or beside the defect": 5, "some trapped elsewhere in the film": 1}, "sites_where_it_is_the_lowest_of_the_charges_tried_somewhere_in_the_gap": 6, "sites_by_unpaired_electrons": {"0": 5, "2": 1}, "sites_by_element_with_most_spin": {"N": 1}, "sites_with_a_new_bond_between_anions": {"N–N": 6}, "formation_energy_in_hse06_ev": {"mean": 1.08, "standard_deviation": 0.59, "sites": 6}, "formation_energy_in_r2scan_ev": {"mean": 1.65, "standard_deviation": 0.63, "sites": 6}}, {"charge": "0", "sites_by_where_its_carriers_lie": {"on or beside the defect": 6}, "sites_where_it_is_the_lowest_of_the_charges_tried_somewhere_in_the_gap": 4, "sites_by_unpaired_electrons": {"1": 6}, "sites_by_element_with_most_spin": {"N": 6}, "sites_with_a_new_bond_between_anions": {"N–N": 6}, "formation_energy_in_hse06_ev": {"mean": 1.94, "standard_deviation": 0.45, "sites": 6}, "formation_energy_in_r2scan_ev": {"mean": 1.77, "standard_deviation": 0.4, "sites": 6}}, {"charge": "−1", "sites_by_where_its_carriers_lie": {"on or beside the defect": 6}, "sites_where_it_is_the_lowest_of_the_charges_tried_somewhere_in_the_gap": 6, "sites_by_unpaired_electrons": {"0": 6}, "sites_with_a_new_bond_between_anions": {"N–N": 6}, "formation_energy_in_hse06_ev": {"mean": 3.19, "standard_deviation": 0.61, "sites": 6}, "formation_energy_in_r2scan_ev": {"mean": 2.56, "standard_deviation": 0.61, "sites": 6}}, {"charge": "−2", "sites_by_where_its_carriers_lie": {"on or beside the defect": 4, "some trapped elsewhere in the film": 2}, "sites_where_it_is_the_lowest_of_the_charges_tried_somewhere_in_the_gap": 1, "sites_by_unpaired_electrons": {"1": 6}, "sites_by_element_with_most_spin": {"N": 5, "Si": 1}, "sites_with_a_new_bond_between_anions": {"N–N": 1}, "formation_energy_in_hse06_ev": {"mean": 6.04, "standard_deviation": 1.11, "sites": 6}, "formation_energy_in_r2scan_ev": {"mean": 4.5, "standard_deviation": 1.15, "sites": 6}}, {"charge": "−3", "sites_by_where_its_carriers_lie": {"on or beside the defect": 5, "some trapped elsewhere in the film": 1}, "sites_where_it_is_the_lowest_of_the_charges_tried_somewhere_in_the_gap": 6, "sites_by_unpaired_electrons": {"0": 6}, "sites_with_a_new_bond_between_anions": {"N–N": 1}, "formation_energy_in_hse06_ev": {"mean": 8.31, "standard_deviation": 1.95, "sites": 6}, "formation_energy_in_r2scan_ev": {"mean": 6.27, "standard_deviation": 1.97, "sites": 6}}], "film": {"cells": 6, "atoms_in_a_cell": {"N": 64, "Si": 48}, "atoms_of_all_its_cells_by_number_of_bonds_in_r2scan": {"N": {"2": 9, "3": 355, "4": 20}, "Si": {"4": 277, "5": 11}}, "density_in_r2scan_rvv10_g_per_cm3": 3.07, "static_dielectric_constant_in_r2scan": 8.51, "electronic_dielectric_constant_in_r2scan": 4.21, "gap_in_hse06_ev": 4.21, "gap_in_r2scan_ev": 3.29, "cells_found_to_trap_one_hole_stably_with_nothing_added_in_hse06": "6 of 6", "level_of_that_hole_above_valence_edge_in_hse06_ev": {"mean": 0.37, "standard_deviation": 0.08, "sites": 6}, "cells_found_to_trap_one_electron_stably_with_nothing_added_in_hse06": "6 of 6", "level_of_that_electron_above_valence_edge_in_hse06_ev": {"mean": 3.05, "standard_deviation": 0.23, "sites": 6}}, "run_times": ["a batch of r²SCAN relaxations in our DFT code, 202 runs (112 to 113 atoms): 9 to 618 s each on 16 vCPUs (AMD EPYC, Intel Xeon).", "a batch of HSE06 relaxations in our DFT code, 58 runs (2 to 113 atoms): 13 to 369 s each on 16 vCPUs (AMD EPYC, Intel Xeon).", "a batch of HSE06 single points in our DFT code, 6 runs (113 atoms): 57 to 225 s each on 16 vCPUs (AMD EPYC)."]}